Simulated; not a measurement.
{"title": "Selective deposition: binding and first reactions of MoCl₅ [molybdenum pentachloride] on bare Cu(111)", "notation": "A star marks what is bound to the surface.", "series": [{"series": "Selective deposition: MoCl₅ [molybdenum pentachloride] on each surface", "what_changes": "the surface"}, {"series": "Selective deposition: each precursor on bare Cu(111)", "what_changes": "the precursor"}], "method": {"slab": "The slab was cut from the bulk crystal, with 4 atomic layers. The lowest 2 are held at the bulk's places. For this record DFT relaxed all but the 32 held atoms of the slab's 64 (Cu₆₄), in a periodic cell of 10.07 by 10.07 Å at 120° (0.88 nm²) that is 25 Å high.", "dft": "Plane-wave PAW DFT, with a cutoff of 510 eV (around which the plane waves fade out), a 4×4 mesh of k-points shifted from Γ by 0.5 and 0.5 of a step, Gaussian smearing of 0.2 eV and a dipole correction. Each gas is one molecule in a box, at the same cutoff. Structures were converged on r²SCAN+rVV10's own forces, to 0.03 eV/Å unless a doubt says otherwise, by our optimiser, in which a learned potential only chooses the next point. Each energy is then a single point with a search for lower electronic states, magnetic ones included. The values in optB88-vdW, rev-vdW-DF2 and RPBE are such single points on r²SCAN+rVV10's structures, and not those methods' own minima or saddles. RPBE has no dispersion term, so can put a state that dispersion binds, as it does a large adsorbed molecule, far too high.", "search_for_poses": "Poses of the whole molecule were proposed by the learned potential PET-MAD-S 1.6.0 and another learned potential, from 208 starts and by brief heating. DFT relaxed 6 of the lowest. The bound state is the lowest that stayed whole, of those and of the reactions' own starts, and a lower one may exist.", "search_for_reactions": "The sorts of reaction were chosen by rule, from the molecule's groups and the face's sites. Each was searched with the potential PET-MAD (PET-MAD-S 1.6, learned from r²SCAN without spin), with D3(BJ) added, from many docked starts at a few sites of each kind and from the lowest poses, by climbing from half-made bonds and by driving them. DFT followed the likeliest paths of the likeliest sorts, going by their tops and by how firmly their products are held. A product is its own path's, and a lower one may lie at another site. A saddle has a negative curvature in DFT, and was followed down on both sides. No barrier was searched for between the gas, the bound state and a path's own start. A lower path, or another reaction altogether, may exist.", "warnings": "The optimiser's points go through the program's interface for dynamics, which can warn of a trajectory's energy whenever the search jumps to an unrelated structure. A real change of electronic state at a given structure shows against its single point, and is then listed as a doubt.", "states": "All of these are r²SCAN+rVV10's, unless a key names another method. An atom's number is its place in the cell, and a bonded neighbour is any atom within about 1.3 times the sum of the covalent radii, which at a saddle can be a mere contact. Energies count from the surface before the step, with any arriving gas far away. An imaginary wavenumber is from DFT's curvature along a direction that the optimiser's model gave, so its size is a lower limit. Atoms' moments are Hirshfeld's. Where a molecule has no bound empty level, its LUMO is a state of its box. A d band's centre is taken from 10 eV below the Fermi level to 5 eV above. The dipole is the whole cell's, and is positive where its positive end is on top. Lists of vibrations hold the other atoms still, and so can give a smaller imaginary one. Positions are those of the molecule and the atoms that hold it, with the vacuum along +z."}, "known_errors": ["This method's transition states missed our check against measurements: r²SCAN+rVV10 put 18 of 19, mostly of small molecules on silicon and metals, lower against the gas than experiments do, and was off by 0.38 eV on average (76% of their mean size, or 3.7 decades in a rate at 250 °C), and rev-vdW-DF2 by 0.30 eV (59%). A second check judged r²SCAN+rVV10's mean errors by pass marks that we fixed beforehand. Its measurements are mostly of small molecules, and its desorptions mostly of weakly bound ones, near 200 K. The 55 free-energy barriers to desorption from metals were 22% off, mostly too high, which passes, but is no better than guessing one value for all (rev-vdW-DF2 was 30% off, mostly too low, and misses). Without Au and Ag r²SCAN+rVV10's error is 32%, which would miss. The 31 on bare oxides and graphite were 18% off, which passes (rev-vdW-DF2 was 29% off, and misses). The 20 prefactors of desorption were 1.5 decades off, mostly too high, which only just passes, but is no better than guessing one value for all. The 16 free-energy barriers to a first reaction on metals were 26% off, mostly too low, which misses (rev-vdW-DF2 was 26% off, mostly too low, and misses). The 14 free-energy barriers to a layer's decomposition on metals were 51% off, mostly too high, which misses, and is no better than guessing one value for all (rev-vdW-DF2 was 50% off, and misses). The worst was four times too high, in a perfect layer that left its fragments no free site, and 3 more layers gave no value. The 10 chances that a precursor reacts at a collision were 4.2 decades off, too high in 8, which misses, and is no better than guessing one value for all (rev-vdW-DF2 was 4.0 decades off, too high in 8, and misses). About half of those references are our estimates from the dose that saturates a face, whereas the calculation is for its best site. The 12 chances that H₂ or CH₄ reacts at a collision with a metal were 1.6 decades off, too high in 12, which passes (rev-vdW-DF2 was 1.0 decades off, too high in 10, and passes). The 43 full layers' densities were 27% off, which misses. On metals the outcome was right for 42 of 43 molecules that react on heating, and 18 of 27 that leave whole, which misses. Another 5 of its slowest cases hadn't ended. No rate was checked for a precursor of Mo, Ru or Hf, on a native oxide, or for any precursor on a layer.", "In r²SCAN+rVV10, 39 bound states moved by 0.02 eV on average (1% of the binding), and by 0.2 eV at most. The tops of 34 fastest reactions moved by 0.11 eV (11% of the barrier): four were lower by 0.1 to 0.5 eV, and three were higher, the worst by 0.8 and 1.2 eV. Once a slower reaction's top fell by 0.5 eV, which made it the fastest. Both searches share their potentials and their rules for sites, so they can miss the same path.", "Outside the rates, energies are electronic ones, extrapolated to no smearing, with no zero-point, thermal or entropy terms and no spin–orbit coupling. They hold for this slab and coverage, and the slab's size wasn't varied for this case.", "The face is one ideal slab, without steps, defects or impurities other than any that its description names, and it carries one such molecule in each cell.", "These are calculated steps on ideal slabs, and no forecast of whether or where a film grows, even where the methods agree. A rule that we built on such steps called 22 of 50 published cases of selective deposition rightly (44%), where always saying “no selectivity” gets 25."], "binding": {"value": {"quantity": "adsorption energy, which is negative where it binds. With its sign turned it's the barrier to desorption, if none lies in the way of adsorption", "eV": {"r²SCAN+rVV10": -3.84, "optB88-vdW": -2.68, "rev-vdW-DF2": -2.63, "RPBE": -0.83}, "agreement": "The slab's 3 methods with dispersion agree on the sign, and span 1.21 eV, or 32% of r²SCAN+rVV10's value. RPBE, without dispersion, has the same sign as r²SCAN+rVV10."}, "relaxed_poses_above_the_lowest_in_r²SCAN+rVV10_eV": "0.00, 0.01, 0.01, 0.01, 0.01, 0.01. These are the relaxations' own energies, before any search for a lower magnetic state.", "held_by": "3 bonds between its Mo and the face's Cu and 6 bonds between its Cl and the face's Cu", "shortest_distances_Å": {"its Mo to the face's Cu": 2.61, "its Cl to the face's Cu": 2.32}, "its_most_stretched_bond": "Mo–Cl, by 14%", "states": {"the surface alone": {"bonded_neighbours_Å": {"Cu61": "9 Cu at 2.50 to 2.52", "Cu64": "9 Cu at 2.50 to 2.52"}, "bader_charges_e": {"Cu61": -0.03, "Cu64": -0.03}, "work_function_eV": 4.93, "d_band_centres_from_the_fermi_level_eV": {"Cu61": -2.64, "Cu64": -2.64}, "dipole_e_Å": 0.0}, "the free molecule": {"bonded_neighbours_Å": {"Mo65": "Cl70 2.22, Cl69 2.24, Cl66 2.24, Cl68 2.31, Cl67 2.31", "Cl69": "Mo65 2.24"}, "bader_charges_e": {"Mo65": 2.08, "Cl69": -0.39}, "moments_muB": {"molecule": 1.0, "Mo65": 0.79}, "homo_lumo_gap_eV": {"r²SCAN+rVV10": 0.49}}, "the bound molecule": {"bonded_neighbours_Å": {"Cu61": "9 Cu at 2.39 to 2.57, Mo65 2.61", "Cu64": "Cl69 2.32, 9 Cu at 2.51 to 2.56, Mo65 2.96", "Mo65": "Cl66 2.31, Cl69 2.43, Cl68 2.44, Cl70 2.53, Cl67 2.53, Cu61 2.61, Cu49 2.94, Cu64 2.96", "Cl69": "Cu64 2.32, Mo65 2.43"}, "bader_charges_e": {"Cu61": -0.1, "Cu64": 0.11, "Mo65": 1.53, "Cl69": -0.55, "sum over the atoms from the gas": -1.17}, "moments_muB": {"cell": 2.82, "Cu61": 0.07, "Cu64": 0.02, "Mo65": 2.24, "Cl69": 0.08}, "work_function_eV": 5.96, "dipole_e_Å": -0.48}}, "vibrations": {"method": "r²SCAN+rVV10, harmonic, with imaginary wavenumbers written as negative", "moving_atoms": "Cl5Mo", "zero_point_energy_less_the_reactants_eV": -0.0, "wavenumbers_per_cm": [370, 270, 264, 223, 213, 201, 187, 178, 175, 123, 122, 120, 107, 82, 73, 54, 36, 21]}, "positions_Å": "Cu49 0.01 5.83 12.20; Cu50 -1.27 8.02 12.19; Cu57 -5.06 5.83 12.19; Cu60 -3.80 3.62 12.19; Cu61 -2.51 5.81 11.98; Cu62 -3.80 8.01 12.19; Cu64 -1.26 3.62 12.21; Mo65 -1.82 5.45 14.47; Cl66 -2.10 5.61 16.75; Cl67 -4.26 4.79 14.26; Cl68 0.53 6.11 14.45; Cl69 -1.19 3.10 14.47; Cl70 -2.50 7.88 14.26"}, "reactions": [{"sort": "scission of its Mo–Cl bond", "equation": "MoCl₅ → MoCl₄* + Cl*", "reacting_bonds": {"where_the_path's_search_began": "with only the ligand brought to a Cu atom bonded to nine Cu", "bonds_to_break": ["Mo65–Cl70"], "pairs_that_the_search_drew_together": ["Cl70–Cu58"]}, "outcome": "One saddle was found on the path.", "values": [{"quantity": "barrier, from the bound molecule to the highest saddle", "eV": {"r²SCAN+rVV10": 0.26, "optB88-vdW": 0.24, "rev-vdW-DF2": 0.24, "RPBE": 0.2}, "agreement": "The slab's 3 methods with dispersion span 0.02 eV, or 8% of r²SCAN+rVV10's value."}, {"quantity": "energy of the highest saddle, from the reactants apart", "eV": {"r²SCAN+rVV10": -3.57, "optB88-vdW": -2.44, "rev-vdW-DF2": -2.39, "RPBE": -0.62}, "agreement": "The slab's 3 methods with dispersion agree on the sign, and span 1.18 eV, or 33% of r²SCAN+rVV10's value. RPBE, without dispersion, has the same sign as r²SCAN+rVV10."}, {"quantity": "reaction energy with all the products on the surface, from the reactants apart", "eV": {"r²SCAN+rVV10": -4.16, "optB88-vdW": -2.86, "rev-vdW-DF2": -2.82, "RPBE": -0.78}, "agreement": "The slab's 3 methods with dispersion agree on the sign, and span 1.34 eV, or 32% of r²SCAN+rVV10's value. RPBE, without dispersion, has the same sign as r²SCAN+rVV10."}], "notes": ["Where two minima follow each other on the path, the saddle between them wasn't located. They can differ in conformation or in bonding."], "states": [{"state": "the path's start", "is": "a minimum", "energy_eV": -3.82, "lengths_Å": {"Mo65–Cl70": 2.53, "Cl70–Cu58": 2.4}, "bonded_neighbours_Å": {"Cu58": "Cl70 2.40, 9 Cu at 2.50 to 2.56", "Mo65": "Cl66 2.31, Cl69 2.43, Cl68 2.44, Cl70 2.53, Cl67 2.53, Cu57 2.62, Cu62 2.92, Cu61 2.97", "Cl70": "Cu58 2.40, Cu53 2.45, Mo65 2.53"}, "bader_charges_e": {"Cu58": 0.14, "Mo65": 1.53, "Cl70": -0.55, "sum over the atoms from the gas": -1.18}, "moments_muB": {"cell": 2.84, "Cu58": 0.01, "Mo65": 2.25, "Cl70": 0.06}, "work_function_eV": 5.96, "dipole_e_Å": -0.49, "other_bonds_since_the_reactants": "Cu53–Cl70, Cu56–Cl67, Cu57–Mo65, Cu60–Cl67, Cu61–Mo65, Cu61–Cl69, Cu62–Mo65 and Cu62–Cl68 formed"}, {"state": "the saddle", "is": "a saddle", "energy_eV": -3.57, "lengths_Å": {"Mo65–Cl70": 3.39, "Cl70–Cu58": 2.4}, "imaginary_wavenumber_per_cm": 41, "bonded_neighbours_Å": {"Cu58": "Cl70 2.40, 9 Cu at 2.49 to 2.57", "Mo65": "Cl66 2.29, Cl69 2.34, Cl68 2.43, Cl67 2.51, Cu57 2.55, Cu61 2.98, Cu62 3.00", "Cl70": "Cu54 2.37, Cu53 2.38, Cu58 2.40"}, "bader_charges_e": {"Cu58": 0.16, "Mo65": 1.49, "Cl70": -0.55, "sum over the atoms from the gas": -1.19}, "moments_muB": {"cell": 2.65, "Cu58": 0.0, "Mo65": 2.14, "Cl70": 0.01}, "work_function_eV": 5.65, "dipole_e_Å": -0.34, "other_bonds_since_the_reactants": "Cu53–Cl70, Cu54–Cl70, Cu56–Cl67, Cu57–Mo65, Cu60–Cl67, Cu61–Mo65, Cu61–Cl69, Cu62–Mo65 and 1 more formed"}, {"state": "intermediate 1", "is": "a minimum", "energy_eV": -4.16, "lengths_Å": {"Mo65–Cl70": 4.92, "Cl70–Cu58": 2.3}, "bonded_neighbours_Å": {"Cu58": "Cl70 2.30, 9 Cu at 2.45 to 2.63", "Mo65": "Cu61 2.42, Cu57 3.11, Cl68 2.43, Cl67 2.44, Cl69 2.44, Cl66 2.46", "Cl70": "Cu58 2.30, Cu53 2.36, Cu54 2.39"}, "bader_charges_e": {"Cu58": 0.16, "Mo65": 1.3, "Cl70": -0.53, "sum over the atoms from the gas": -1.53}, "moments_muB": {"cell": 2.96, "Cu58": 0.0, "Mo65": 2.48, "Cl70": 0.0}, "work_function_eV": 5.13, "dipole_e_Å": -0.08, "other_bonds_since_the_reactants": "Cu49–Cl69, Cu50–Cl69, Cu53–Cl70, Cu54–Cl70, Cu57–Mo65, Cu57–Cl66, Cu60–Cl66, Cu61–Mo65 and 2 more formed"}, {"state": "the path's end", "is": "a minimum", "energy_eV": -4.16, "lengths_Å": {"Mo65–Cl70": 4.92, "Cl70–Cu58": 2.35}, "bonded_neighbours_Å": {"Cu58": "Cl70 2.35, 9 Cu at 2.48 to 2.62", "Mo65": "Cu60 2.42, Cu57 3.11, Cl66 2.42, Cl69 2.43, Cl67 2.44, Cl68 2.46", "Cl70": "Cu53 2.30, Cu58 2.35, Cu54 2.39"}, "bader_charges_e": {"Cu58": 0.14, "Mo65": 1.31, "Cl70": -0.53, "sum over the atoms from the gas": -1.53}, "moments_muB": {"cell": 2.96, "Cu58": 0.0, "Mo65": 2.48, "Cl70": 0.0}, "work_function_eV": 5.13, "dipole_e_Å": -0.08, "other_bonds_since_the_reactants": "Cu53–Cl70, Cu54–Cl70, Cu55–Cl67, Cu56–Cl66, Cu57–Mo65, Cu57–Cl68, Cu59–Cl67, Cu60–Mo65 and 2 more formed"}], "vibrations_at_its_top": {"method": "r²SCAN+rVV10, harmonic, with imaginary wavenumbers written as negative", "moving_atoms": "Cl5Mo", "zero_point_energy_less_the_reactants_eV": -0.01, "wavenumbers_per_cm": [382, 316, 271, 226, 225, 191, 177, 151, 120, 118, 109, 99, 97, 85, 53, 37, 35, -33]}, "positions_Å": {"the saddle": "Cu53 2.50 5.78 12.18; Cu54 1.21 8.02 12.17; Cu56 3.76 3.62 12.20; Cu57 5.03 5.84 12.01; Cu58 3.77 8.01 12.17; Cu60 6.28 3.62 12.19; Cu61 7.56 5.81 12.22; Cu62 6.29 8.01 12.23; Mo65 5.64 6.12 14.47; Cl66 4.65 6.12 16.53; Cl67 5.11 3.67 14.30; Cl68 6.05 8.51 14.50; Cl69 7.93 5.64 14.55; Cl70 2.47 7.26 14.03", "the path's end": "Cu53 2.49 5.75 12.15; Cu54 1.21 7.96 12.16; Cu55 0.00 10.15 12.21; Cu56 -1.25 12.34 12.27; Cu57 5.05 5.81 12.15; Cu58 3.80 8.03 12.17; Cu59 2.51 10.19 12.18; Cu60 1.25 12.36 11.89; Cu61 7.56 5.83 12.16; Cu64 3.77 12.37 12.28; Mo65 1.19 12.62 14.30; Cl66 -1.22 12.52 14.60; Cl67 1.22 10.18 14.35; Cl68 6.20 6.36 14.32; Cl69 3.60 12.64 14.61; Cl70 2.56 7.16 13.97"}}], "rates": {"about": "Rates are by transition-state theory, from each named method's energies on r²SCAN+rVV10's structures, with a value for each temperature. The spread is the range of the methods' logarithms. rev-vdW-DF2 and optB88-vdW are close kin, so their agreement shows little. Gases are ideal, with their translation, rigid rotation, symmetry number and spin. Calculated vibrations are r²SCAN+rVV10's harmonic ones, of the whole molecule and of the surface's light atoms that it engages. A small imaginary one counts as real, and any under 50 cm⁻¹ is raised to that. Every site is taken to cover 0.2 nm², to match the calculated one, to ignore its neighbours and to trap each molecule that strikes it while it's empty. Desorption follows from that by detailed balance. “At once” marks a constant over kT/h, about 10¹³ s⁻¹, where this theory fails and no spread is given. A reaction's rate is how fast an unreacted site is converted for good, if that were its only reaction. A product can fall back until its by-product leaves, or until a further step uses it up, which is assumed to take a second. Only the time that a site spends unreacted is counted, so a rate can exceed that step's. The rate includes the wait for a molecule, so it can't exceed the collisions, and methods that all reach that limit may still differ on the barrier. Tunnelling, other conformers and a weakly bound molecule's free gliding are left out, so the spread isn't the whole error. These are single steps on an ideal face, and not rates of growth.", "celsius": [150, 250, 350, 450], "gas_pressure_Pa": 10, "log10_collisions_with_a_site_per_second": [4.2, 4.1, 4.1, 4.1], "the_whole_molecule": {"vibrations": "calculated", "entropy_of_adsorption_J_per_mol_K_at_250_C_and_1_bar": -183, "desorption": {"log10_prefactor_per_second_at_250_C": 17.5, "arrhenius_activation_energy_eV_at_250_C": {"r²SCAN+rVV10": 3.73, "rev-vdW-DF2": 2.53, "optB88-vdW": 2.58}, "log10_rate_constant_per_second": {"r²SCAN+rVV10": [-27.0, -18.5, -12.7, -8.6], "rev-vdW-DF2": [-12.6, -6.9, -3.0, -0.2], "optB88-vdW": [-13.3, -7.4, -3.4, -0.6], "spread": [14.4, 11.6, 9.7, 8.4]}}, "log10_share_of_sites_taken_if_it_did_not_react": {"r²SCAN+rVV10": [0.0, 0.0, 0.0, 0.0], "rev-vdW-DF2": [0.0, 0.0, 0.0, 0.0], "optB88-vdW": [0.0, 0.0, 0.0, 0.0], "spread": [0.0, 0.0, 0.0, 0.0]}}, "reactions": [{"equation": "MoCl₅ → MoCl₄* + Cl*", "note": "By r²SCAN+rVV10 at 150 °C its product mostly falls back, so its rate rests on the assumed further step, and would be higher if that is quicker, as when its parts move apart on the metal or one of them desorbs.", "vibrations": "calculated", "over_its_transition_state_from_the_bound_molecule": {"log10_prefactor_per_second_at_250_C": 12.7, "arrhenius_activation_energy_eV_at_250_C": {"r²SCAN+rVV10": 0.26, "rev-vdW-DF2": 0.24, "optB88-vdW": 0.24}, "log10_rate_constant_per_second": {"r²SCAN+rVV10": [9.5, 10.1, 10.6, 10.8], "rev-vdW-DF2": [9.8, 10.4, 10.7, 11.0], "optB88-vdW": [9.8, 10.4, 10.7, 11.0], "spread": [0.3, 0.3, 0.1, 0.2]}}, "log10_reverse_rate_constant_per_second": {"r²SCAN+rVV10": [5.8, 7.1, 8.0, 8.7], "rev-vdW-DF2": [7.7, 8.7, 9.3, 9.8], "optB88-vdW": [7.8, 8.7, 9.4, 9.9], "spread": [2.0, 1.6, 1.4, 1.2]}, "log10_rate_of_first_reaching_its_product_per_site_per_second": {"r²SCAN+rVV10": [4.2, 4.1, 4.1, 4.1], "rev-vdW-DF2": [4.2, 4.1, 4.1, 4.1], "optB88-vdW": [4.2, 4.1, 4.1, 4.1], "spread": [0.0, 0.0, 0.0, 0.0]}, "log10_rate_per_site_per_second": {"r²SCAN+rVV10": [3.6, 3.0, 2.5, 2.1], "rev-vdW-DF2": [2.1, 1.7, 1.4, 1.2], "optB88-vdW": [2.0, 1.6, 1.3, 1.1], "spread": [1.6, 1.4, 1.2, 1.0]}}]}, "run_times": ["placing of the adsorbate's starts, by geometry alone: 2 s on 4 vCPUs (AMD EPYC).", "relaxations with a learned potential, and not DFT, 2 runs (70 atoms): 5 to 19 s each on one shared H100.", "anneals by molecular dynamics, and relaxations with a learned potential, and not DFT, 2 runs (70 atoms): 36 to 39 s each on one shared H100.", "search for poses with the learned potential PET-MAD-S 1.6.0 and D3 (70 atoms): 504 s on 16 vCPUs (Intel Xeon).", "r²SCAN+rVV10 relaxation, with the learned potential PET-MAD choosing the steps (64 atoms): 83 s on 16 vCPUs (AMD EPYC).", "r²SCAN+rVV10 single point, with a search for lower electronic states (64 atoms): 494 s on 16 vCPUs (AMD EPYC).", "r²SCAN+rVV10 relaxation of a molecule in the DFT code, with the learned potential PET-MAD choosing the steps (6 atoms): 102 s on 8 vCPUs (AMD EPYC).", "r²SCAN+rVV10 single point of a molecule in the DFT code, with a search for lower electronic states (6 atoms): 49 s on 8 vCPUs (AMD EPYC).", "r²SCAN+rVV10 relaxation, with the learned potential PET-MAD choosing the steps, 8 runs (70 atoms): 295 to 2,231 s each on 32 vCPUs (AMD EPYC, Intel Xeon).", "r²SCAN+rVV10 single point, with a search for lower electronic states, 6 runs (70 atoms): 269 to 483 s each on 32 vCPUs (AMD EPYC, Intel Xeon).", "search for the step's paths with the learned potential PET-MAD and D3(BJ) (70 atoms): 799 s on 16 vCPUs (Intel Xeon).", "r²SCAN+rVV10 search for saddles and their ends in the DFT code, with the learned potential PET-MAD choosing the steps (70 atoms): 24,442 s on 32 vCPUs (AMD EPYC).", "rev-vdW-DF2 single point of a molecule in the DFT code, with a search for lower electronic states (6 atoms): 35 s on 8 vCPUs (AMD EPYC).", "optB88-vdW single point of a molecule in the DFT code, with a search for lower electronic states (6 atoms): 52 s on 8 vCPUs (AMD EPYC).", "RPBE single point of a molecule in the DFT code, with a search for lower electronic states (6 atoms): 34 s on 8 vCPUs (Intel Xeon).", "rev-vdW-DF2 single point, with a search for lower electronic states (64 atoms): 218 s on 16 vCPUs (AMD EPYC).", "optB88-vdW single point, with a search for lower electronic states (64 atoms): 267 s on 16 vCPUs (AMD EPYC).", "RPBE single point, with a search for lower electronic states (64 atoms): 198 s on 16 vCPUs (AMD EPYC).", "rev-vdW-DF2 single points on 4 structures in the DFT code, with a search for lower electronic states (70 atoms): 1,081 s on 32 vCPUs (AMD EPYC).", "optB88-vdW single points on 4 structures in the DFT code, with a search for lower electronic states (70 atoms): 1,009 s on 32 vCPUs (AMD EPYC).", "RPBE single points on 4 structures in the DFT code, with a search for lower electronic states (70 atoms): 984 s on 32 vCPUs (AMD EPYC).", "r²SCAN+rVV10 force constants by finite differences in the DFT code, 3 runs (70 atoms): 1,833 to 2,866 s each on 32 vCPUs (AMD EPYC).", "r²SCAN+rVV10 force constants by finite differences in the DFT code (6 atoms): 429 s on 8 vCPUs (AMD EPYC).", "rev-vdW-DF2 single point, with a search for lower electronic states (70 atoms): 269 s on 32 vCPUs (AMD EPYC).", "optB88-vdW single point, with a search for lower electronic states (70 atoms): 263 s on 32 vCPUs (AMD EPYC).", "RPBE single point, with a search for lower electronic states (70 atoms): 314 s on 32 vCPUs (AMD EPYC)."]}